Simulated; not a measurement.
{"formula": "CuZnF4", "space_group": "C2/c", "property": "effective masses", "method": {"name": "r²SCAN without spin–orbit coupling or phonons, as the bare bands' conductivity masses, averaged over each edge's carriers at 300 K", "program": "The DFT code and BoltzTraP2 26.3.1", "known_error": "We have no test on magnets or on bands as narrow as its electrons' and holes', whose masses depend strongly on the functional, and whose real carriers often hop as small polarons."}, "notes": ["A carrier's mass is the harmonic mean over directions.", "The distance to the next band is the least at one k-point, among the states within 0.1 eV of the edge.", "The moments are held in their order, which a real crystal may have lost at 300 K. Another order, even of nearly the same energy, can halve or double a heavy mass.", "Values are capped at 50 mₑ. A heavier mass is only rough, and the interpolation's noise can make it far too light.", "The remaining notes are on the crystal's structure and ground state.", "r²SCAN can choose the wrong magnetic order, or give one to a crystal that really has none."], "caution": "Some of these results are doubtful; see the notes after them.", "values": {"electron_mass_mₑ": 26, "electron_masses_by_direction_mₑ": {"along c": 12, "along b": 45, "normal to the bc plane": "over 50"}, "electron_density_of_states_mass_mₑ": 18, "effective_density_of_conduction_states_at_300_K_per_cm3": 2e+21, "distance_to_the_next_conduction_band_of_its_spin_eV": 0.0, "hole_mass_mₑ": 31, "hole_masses_by_direction_mₑ": {"along b": 17, "at 3° from c": 30, "at 3° from the normal to the bc plane": "over 50"}, "hole_density_of_states_mass_mₑ": 16, "effective_density_of_valence_states_at_300_K_per_cm3": 1.6e+21, "distance_to_the_next_valence_band_of_its_spin_eV": 0.0}, "structure": {"cell": {"a": 10.888, "b": 5.546, "c": 4.901, "beta": 112.82}, "sites": [["Cu", "4c", 0.25, 0.25, 0], ["Zn", "4e", 0, 0.1966, 0.25], ["F", "8f", 0.108, 0.1059, 0.6784], ["F", "8f", 0.1349, 0.3818, 0.1707]], "relaxed_in": "r²SCAN", "starting_structure": "a calculated one from the Alexandria database"}, "ground_state": {"method": "r²SCAN", "program": "dft", "energy_above_hull_meV_per_atom": 34, "magnetic_order": "antiferromagnetic"}, "notes_on_the_results": {"notes": ["Electrons: 11.9 mₑ along c, 45.3 along b and 97 normal to the bc plane, with a harmonic mean of 25.7. Their density-of-states mass, with all bands and valleys, is 18.2 mₑ. At the edge's own wavevector, the next band of its spin lies 0.06 eV higher. Among the states within 0.1 eV of the edge, that vertical distance falls to zero.", "Holes: 16.9 mₑ along b, 30.5 at 3° from c and 200 at 3° from the normal to the bc plane, with a harmonic mean of 30.9. Their density-of-states mass, with all bands and valleys, is 16.0 mₑ. At the edge's own wavevector, the next band of its spin lies 0.08 eV lower. Among the states within 0.1 eV of the edge, that vertical distance falls to zero.", "The gap of these bands, 2.06 eV, is well under HSE06's, 5.29, but HSE06 can overstate the gaps of such compounds, so either may be the nearer.", "The magnetic cell is twice as large as the crystal's primitive cell. That folds the bands, so the next band can be the same one, brought from another wavevector.", "The remaining notes are on the crystal's structure and ground state.", "Learned potentials relaxed some other structures of this formula and put them higher, and DFT didn't calculate them, so one may still be lower.", "Without a U, the gap in r²SCAN of a compound with moments on an open d shell can be several times too narrow."]}, "run_times": {"this_property": ["r²SCAN single point with band energies, 5 runs (24 atoms, 150 k-points, spin-polarised): from 15 s (bands at 1 k-point) to 61 s (bands at 320 k-points) on 16 vCPUs (AMD EPYC), summing to 3.3 min.", "BoltzTraP2, band interpolation and Boltzmann transport (24 atoms, 12 bands, 171 irreducible k-points): 6 s on 4 vCPUs (Intel Xeon).", "Together these used 53 vCPU-minutes."]}}